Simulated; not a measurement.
{"formula": "PtTe1.48Se0.52", "space_group": "P-3m1", "property": "random alloy", "of": {"alloy": "Pt(Te1-xSex)2", "x": 0.26}, "method": {"name": "r²SCAN+rVV10 on a special quasirandom cell of 75 atoms, at 0 K and without the entropy of mixing", "program": "The DFT code, and icet 4.0 for the arrangement", "known_error": "We have no test on such alloys, and in our tests on eight alloys of two metals, the mixing energy missed the measured or fitted one by 17 meV per atom on average, and by 48 in Cu–Au."}, "notes": ["Those differ slightly, which adds to the error of any difference between the runs, and can by itself fail a check.", "Neither end member was found to have moments, and the cell was calculated without spin.", "The distances are means over each shared site's 3 nearest atoms.", "The formation energy is relative to fcc Pt, trigonal Se and trigonal Te.", "Our list of phases has no other structure of this formula, so none was compared."], "structure": {"cell": {"a": 3.964, "c": 5.287}, "sites": [["Pt", "1a", 0, 0, 0], [{"Te": 0.74, "Se": 0.26}, "2d", "1/3", "2/3", 0.2544]], "relaxed_in": "r²SCAN+rVV10", "starting_structure": "one between the relaxed PtTe2 and PtSe2, both begun in the structure of PtTe2, which is a measured one from the Crystallography Open Database"}, "values": {"mixing_energy_meV_per_atom": 17.1, "interaction_parameter_eV_per_shared_site": 0.134, "formation_energy_eV_per_atom": -0.414, "density_g_per_cm3": 9.81, "volume_Å3_per_atom": 23.98, "volume_above_vegards_law_percent": 0.1, "mean_nearest_neighbour_distances_Å": {"Pt–Te": 2.68, "Pt–Se": 2.58}}, "ground_state": {"method": "r²SCAN+rVV10", "program": "dft", "energy_above_hull_meV_per_atom": 17}, "notes_on_the_results": {"notes": ["The mixing energy takes the end members on the cell's own k-points, and would be 17.3 meV per atom with them on their usual meshes. In our tests on small cells of metals, the k-points left errors of up to 4 meV per atom in the mixing energy.", "The structure is the supercell's average, in PtTe2's symmetry, and the atoms lie up to 0.20 Å from its sites. A learned potential took the relaxation's first steps, and DFT finished it."]}, "run_times": {"this_property": ["r²SCAN+rVV10 single point, 13 runs (3 atoms): from 4 s (144 k-points, spin-polarised) to 24 s (1,500 k-points) on 4 vCPUs, summing to 1.9 min.", "r²SCAN+rVV10 single point (75 atoms, 60 k-points): 5.7 min on 16 vCPUs (AMD EPYC).", "r²SCAN+rVV10 relaxation, 7 runs (3 atoms): from 7 s (245 k-points, 6 steps) to 58 s (3,757 k-points, 6 steps) on 4 vCPUs, summing to 1.9 min.", "r²SCAN+rVV10 relaxation, 2 runs: 14 s (3 atoms, 3,888 k-points, 6 steps) and 2.4 min (75 atoms, 2×2×2 k-mesh, 7 steps) on 16 vCPUs (AMD EPYC).", "r²SCAN+rVV10 single point with band energies, 4 runs (3 atoms): from 4 s (25 k-points, bands at 6 k-points) to 11 s (864 k-points, bands at 389 k-points) on 4 vCPUs (AMD EPYC), summing to 29 s.", "r²SCAN+rVV10 single point with band energies (3 atoms, 864 k-points, bands at 1,251 k-points): 11 s on 16 vCPUs (AMD EPYC).", "r²SCAN+rVV10 single point with density of states (3 atoms, 2,156 k-points): 14 s on 4 vCPUs (Intel Xeon Platinum 8488C).", "r²SCAN+rVV10+SOC single point with density of states (3 atoms, 2,156 k-points): 9 s on 16 vCPUs (AMD EPYC).", "The learned potential PET-MAD, first guess at the structure, which DFT may not use (3 atoms): 10 s on 4 vCPUs (AMD EPYC).", "The learned potential PET-MAD, relaxations of the shaken end members, with the choice of their supercell (75 atoms): 42 s on 4 vCPUs (AMD EPYC).", "HSE06 single point with band energies (3 atoms, 240 k-points, bands at 6 k-points): 48 s on 16 vCPUs (AMD EPYC).", "HSE06 single point with band energies, 2 runs (3 atoms, bands at 6 k-points): 9 s (25 k-points) and 12 s (245 k-points) on 16 vCPUs (AMD EPYC).", "icet and the learned potential PET-MAD, search for a special quasirandom structure, and its relaxation to start DFT from (75 atoms): 54 s on 4 vCPUs (AMD EPYC).", "r²SCAN+rVV10+SOC single point with band energies (3 atoms, 25 k-points, bands at 6 k-points): 7 s on 4 vCPUs (AMD EPYC).", "Together these used 3.1 vCPU-hours.", "Of these, the runs added for a random alloy's supercell (methods run: r²SCAN+rVV10, a learned potential, HSE06, r²SCAN+rVV10+SOC) used 3.0 vCPU-hours.", "A calculation may also rest on runs that weren't added for it.", "Its runs, timed or not, include those on its pure end members."]}}